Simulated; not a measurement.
{"formula": "InAlTeO6", "space_group": "P-31c", "property": "lattice thermal conductivity", "of": {"temperature_K": 300}, "method": {"name": "the phonons' Boltzmann equation with three-phonon, four-phonon and isotope scattering, and wave-like tunnelling between branches, on forces from r²SCAN", "program": "The DFT code, phono3py 4.13 and FourPhonon 1.3, with our own scripts for the force constants", "known_error": "In our test of r²SCAN near 300 K on 44 crystals that are bonded in three dimensions, it lay typically 13% above single crystals' measured values and 50% above polycrystals', and one in ten was off by a factor of 2."}, "notes": ["The conductivity is a mean over directions, for the perfect lattice as it is at 0 K, whether or not that survives to this temperature.", "The force constants were fitted to the forces in 78 randomly displaced supercells, with Born charges found by perturbation theory with r²SCAN.", "The strongest bonds set the cubic forces' share, which says little of a loosely held atom.", "The carriers' medians are weighted by the heat that each mode carries, and that of the free path needn't be the product of the other two. These medians follow whichever modes still carry the heat, so more scattering can raise them.", "Branches are counted from the lowest at each wavevector.", "The phonons' mesh has 405 wavevectors, and a listed mode's share of the heat is that of all its equivalent wavevectors together. The modes nearest Γ also stand for the longer waves that the mesh misses, so their shares, and those of the lowest frequencies, depend on the mesh.", "Tunnelling between branches is in the conductivity, and is left out of the shares of the heat and of the medians.", "The crystal is taken as perfectly ordered, and any mixing of its elements on one kind of site, as in a solid solution, would usually lower the conductivity, and greatly if their masses differ widely.", "Wavevectors q are in the reciprocal axes of the conventional cell.", "The values leave out spin–orbit coupling.", "The remaining notes are on the crystal's structure and ground state.", "The gap in r²SCAN is typically 20 to 30% too narrow, by our tests."], "structure": {"cell": {"a": 4.998, "c": 9.197}, "sites": [["In", "2b", 0, 0, 0], ["Al", "2c", "1/3", "2/3", 0.25], ["Te", "2d", "2/3", "1/3", 0.25], ["O", "12i", 0.0031, 0.3611, 0.1371]], "relaxed_in": "r²SCAN", "starting_structure": "a calculated one from the Alexandria database"}, "values": {"conductivity_W_per_m_K": 16, "conductivity_by_axis_W_per_m_K": {"a": 16, "b": 16, "c": 15}, "isotopically_pure_conductivity_W_per_m_K": 16, "conductivity_in_100_nm_grains_W_per_m_K": 8.7, "conductivity_by_axis_within_one_100_nm_grain_W_per_m_K": {"a": 9.1, "b": 9.1, "c": 7.9}, "frequency_below_which_heat_is_carried_in_100_nm_grains_cm-1": {"50%": 106, "90%": 282}, "percent_of_heat_by_the_lowest_three_branches_in_100_nm_grains": 54, "lattice_thermal_diffusivity_mm2_per_s": 6.0, "isochoric_heat_capacity_MJ_per_m3_K": 2.62, "heat_carriers": {"median_free_path_nm": 69, "median_speed_km_per_s": 3.6, "median_lifetime_ps": 18, "percent_of_heat_capacity_that_carries_half_the_heat": 1.1}, "frequency_below_which_heat_is_carried_cm-1": {"50%": 81, "90%": 199}, "percent_of_heat_by_frequency_cm-1": {"0 to 50": 23, "50 to 100": 38, "100 to 150": 25, "150 to 200": 5, "200 to 250": 2, "250 to 300": 3, "over 300": 4}, "percent_of_heat_by_branch": {"1": 23, "2": 20, "3": 26, "4": 7, "5": 8, "6": 3, "7 to 54": 14}, "modes_that_carry_the_most_heat": [{"branch": 3, "at": "q = (1/9, 0, 0)", "equivalent_wavevectors": 6, "frequency_cm-1": 64, "speed_km_per_s": 7.2, "lifetime_ps": 39, "percent_of_heat": 7.6}, {"branch": 1, "at": "q = (1/9, 0, 1/5)", "equivalent_wavevectors": 12, "frequency_cm-1": 42, "speed_km_per_s": 3.6, "lifetime_ps": 90, "percent_of_heat": 7.2}, {"branch": 3, "at": "q = (1/9, 0, 1/5)", "equivalent_wavevectors": 12, "frequency_cm-1": 77, "speed_km_per_s": 6.7, "lifetime_ps": 19, "percent_of_heat": 5.4}, {"branch": 3, "at": "q = (0, 0, 1/5)", "equivalent_wavevectors": 2, "frequency_cm-1": 45, "speed_km_per_s": 6.1, "lifetime_ps": 120, "percent_of_heat": 5.0}, {"branch": 2, "at": "q = (1/9, 0, 1/5)", "equivalent_wavevectors": 12, "frequency_cm-1": 44, "speed_km_per_s": 4.0, "lifetime_ps": 40, "percent_of_heat": 3.9}, {"branch": 2, "at": "q = (1/9, 0, 0)", "equivalent_wavevectors": 6, "frequency_cm-1": 36, "speed_km_per_s": 4.2, "lifetime_ps": 44, "percent_of_heat": 3.0}, {"branch": 1, "at": "q = (1/9, 0, 0)", "equivalent_wavevectors": 6, "frequency_cm-1": 32, "speed_km_per_s": 3.7, "lifetime_ps": 48, "percent_of_heat": 2.5}, {"branch": 5, "at": "q = (1/9, 0, 2/5)", "equivalent_wavevectors": 12, "frequency_cm-1": 106, "speed_km_per_s": 5.7, "lifetime_ps": 13, "percent_of_heat": 2.1}], "heat_capacity_weighted_anharmonic_linewidth_percent_of_frequency": 0.79, "cubic_forces_at_classical_thermal_displacements_percent_of_harmonic": 12, "four_phonon_percent_of_heat_carrying_phonons_scattering": 3, "tunnelling_percent_of_conductivity": 2}, "ground_state": {"method": "r²SCAN", "program": "dft", "energy_above_hull_meV_per_atom": 12, "magnetic_order": "none"}, "notes_on_the_results": {"notes": ["The conductivity would be 3% higher without four-phonon scattering, and unchanged in the relaxation-time approximation.", "Our own correction for the longest sound waves, which phono3py's mesh samples poorly, gives 15% of the conductivity.", "The grains' walls are taken to scatter every phonon. The conductivity in grains includes 0.28 W/(m K) of tunnelling, which was calculated again with the walls' scattering added to the modes' widths. The values by axis within one grain include tunnelling.", "By the fitted force constants, the lowest optical mode at Γ is 116 cm⁻¹, moving the atoms mostly perpendicular to c, with 55% of its kinetic energy on Te, 34% on O and 11% on Al; and the lowest mode of the waves that double the cell, at A, is 67 cm⁻¹, moving the atoms mostly perpendicular to c, with 36% of its kinetic energy on Te, 30% on In and 26% on O. A mode can be low because its atoms are heavy, so these shares needn't show which atom is held most loosely.", "A separate calculation of its harmonic spectrum, by frozen waves, found no imaginary mode at its own wavevectors."]}, "run_times": {"this_property": ["Drawing of randomly displaced supercells: 2 s on 4 vCPUs (AMD EPYC).", "r²SCAN single point, 66 runs: from 6 s (72 atoms, 6 k-points) to 18 s (90 atoms, 6 k-points) on 16 vCPUs (AMD EPYC), summing to 13 min.", "r²SCAN single point, 16 runs (54 atoms): from 14 s (6 k-points) to 26 s (2×2×2 k-mesh) on 4 vCPUs (AMD EPYC), summing to 5.5 min.", "r²SCAN DFPT permittivity and Born charges with their ground state (18 atoms, 75 k-points, further k-points of its own for the field's response): 14 s on 16 vCPUs (AMD EPYC).", "phono3py and FourPhonon, phonon Boltzmann transport with three-phonon scattering and randomly sampled four-phonon processes, after a fit of force constants to given forces (18 atoms, 405 three-phonon q-points): 4.8 min on 16 vCPUs (AMD EPYC).", "Together these used 5.1 vCPU-hours."]}}